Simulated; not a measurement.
{"formula": "Cs3LaBi2S6", "space_group": "C2/m", "property": "refractive index and optical absorption", "method": {"name": "r²SCAN+rVV10 by independent particles, moved to HSE06's gap, without excitons, local fields, phonons or spin–orbit coupling", "program": "dft", "known_error": "In our tests on 54 crystals with direct gaps over 1.2 eV, it missed the refractive index measured below the gap by 3% on average, while Abbe numbers were about a quarter too high, and absorption near the edge was often only half the measured."}, "notes": ["If p, d or f levels of Bi form a band edge, spin–orbit coupling mixes them, which can brighten a weak or forbidden transition, though not one that parity forbids. r²SCAN+rVV10 misplaces the f levels of La, so the transitions from or to them are unreliable.", "The onsets share the error of HSE06's gap. In our tests on 56 compounds of Tl, Pb or Bi, HSE06 without spin–orbit coupling missed the measured gap by 0.5 eV on average, and was usually too wide.", "Coordinates of k are in the reciprocal axes of the conventional cell.", "The remaining notes are on the crystal's structure and ground state.", "Without spin–orbit coupling, the gap in r²SCAN+rVV10 of a compound of Pb, Bi or Po can be far wider than the real one, as it is in PbTe and Bi₂Te₃.", "With spin–orbit coupling a gap in r²SCAN+rVV10 is usually too narrow, so it needn't be nearer the real one than the gap without."], "caution": "Some of these results are doubtful; see the notes after them.", "values": {"refractive_index_at_long_wavelengths": 2.51, "electronic_permittivity": 6.31, "refractive_index_at_589_nm": 2.72, "refractive_index_at_589_nm_by_polarisation": {"perpendicular to the ab plane": 2.57, "along b": 2.79, "along a": 2.79}, "birefringence_at_long_wavelengths": 0.159, "birefringence_at_589_nm": 0.222, "abbe_number": 9.1, "onset_of_direct_absorption_at_1_per_μm_eV": 3.28, "onset_above_band_gap_eV": 0.42, "onset_of_direct_absorption_at_10_per_μm_eV": 3.39, "direct_absorption_at_589_nm_per_μm": 0, "efficiency_of_an_ideal_solar_cell_0.5_μm_thick_by_direct_absorption_percent": 2.5}, "structure": {"cell": {"a": 7.289, "b": 12.623, "c": 8.4, "beta": 106.81}, "sites": [["Cs", "2a", 0, 0, 0], ["Cs", "4g", 0, 0.3333, 0], ["La", "2d", 0, 0.5, 0.5], ["Bi", "4h", 0, 0.1666, 0.5], ["S", "4i", 0.2251, 0, 0.6907], ["S", "8j", 0.2329, 0.3308, 0.691]], "relaxed_in": "r²SCAN+rVV10", "starting_structure": "a calculated one from the Alexandria database"}, "ground_state": {"method": "r²SCAN+rVV10", "program": "dft", "energy_above_hull_meV_per_atom": 0, "magnetic_order": "none"}, "notes_on_the_results": {"notes": ["Every transition is moved up by 0.36 eV, which makes the least direct gap 2.87 eV, as in HSE06. That is also its band gap, to within 0.02 eV.", "The transition across r²SCAN+rVV10's least direct gap, at the zone-boundary point k = (0, 0, 0.5), is forbidden or nearly so: its Kane energy 2|p|²/m is under 0.01 eV. The first transition at that point whose mean Kane energy is 1 eV or more lies 0.92 eV higher.", "Direct absorption that is under 1 per μm, but can still matter in a thick piece, begins at the least direct gap of 2.87 eV.", "The polarisations' onsets lie close together: their spread, from where one reaches 1 per μm to where all do, is 0.01 eV.", "Up to 10 eV, the mean ε₂, smoothed by 0.1 eV, has peaks of 16 at 4.2 eV and 5.9 at 7.3 eV.", "Sunlight (AM1.5G) offers 2.7 mA/cm² above the band gap of 2.86 eV, of which a film 500 nm thick on a mirror, with no reflection at its front, absorbs 1.1. With only the radiative loss of a perfect absorber with that gap, a film's efficiency would be 2.5%.", "Spin–orbit coupling, which is left out, narrows the least direct gap by 0.61 eV, and may move the onsets by as much. The Abbe number would be lower, with the edge so near to blue light. A solar cell's efficiency could be far from this one."]}, "run_times": {"this_property": ["HSE06 single point with band energies (12 atoms, 30 k-points, bands at 5 k-points): 13 s on 16 vCPUs (AMD EPYC).", "r²SCAN+rVV10 single point with independent-particle optics (12 atoms, 48 k-points, 129 bands, k·p interpolation between the k-points): 66 s on 4 vCPUs (AMD EPYC).", "r²SCAN+rVV10 single point with independent-particle optics (12 atoms, 48 k-points, 1 k-point for the optics, 40 empty bands): 27 s on 4 vCPUs (AMD EPYC).", "Together these used 9.7 vCPU-minutes."]}}